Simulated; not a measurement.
{"title": "Li dissolved in TaC", "series": ["Guests in TaC, between the sites", "Guests in TaC, on the Ta site", "Li in conducting carbides, between the sites", "Li in conducting carbides, on a metal's site"], "method": "Plane-wave PAW DFT in our DFT code, in a neutral periodic cell of the ideal crystal, of fixed size, at 0 K, with no zero-point energy or spin–orbit coupling. The learned potential PET-OMat-S 1.0 proposed starting structures, and gives none of the values. r²SCAN relaxed them with quicker settings: a 2×2×2 k-mesh, a smearing of 0.2 eV, coarser grids, larger cores for a host's late metals, and plane waves that fade out around 390 eV. r²SCAN's energies are single points at those structures, on a 5×5×5 mesh (interpolated from a coarser one) with that cutoff at 390 eV and a search for lower electronic and magnetic states, and are extrapolated from a smearing of 0.1 eV to none. PBEsol, RPBE and optB86b-vdW gave single points on the coarse mesh, with spin only where r²SCAN has moments and with those structures stretched to each one's own lattice, and take r²SCAN's correction for the mesh. Tantalum has 13 valence electrons.", "definitions": "A solution energy is that of putting one guest atom in the crystal, and is positive where that costs energy. The guest comes from body-centred cubic Li. A removed host atom goes to a reservoir at either of two limits. Each is where the host meets that pure element (body-centred cubic Ta; diamond) or, if that comes first, where the other element's vacancies cost nothing. Each method has its own limits, which are named as in r²SCAN. These are outer bounds, which ignore antisites, the host's other compounds and any that the guest would form. A relaxation volume is by how much the defect would swell a free crystal, from the cell's pressure. The strain energy is roughly what that swelling would take off the solution energy, and hasn't been taken off. A route's highest saddle includes the making of any vacancy, and so is its activation energy in equilibrium, along its easiest direction. Routes and sites that aren't listed aren't compared, and may be lower.", "known_errors": "These solution energies haven't been checked against measurements. Interstitials' barriers in compounds haven't been checked against measurements. In compounds, activation energies were on average 51% off the measured ones, and 9 of 10 were too high. That misses our mark for the values. In tests, a final mesh 1.6 times as dense moved 9 solution energies by 0.03 eV on average (0.9% of their size, and 0.06 eV at most). Cells of twice the size moved 15 solution energies by 0.05 eV on average (1.4% of their size, and 0.19 eV at most). VASP in our DFT code's place moved 9 solution energies by 0.01 eV on average (0.3% of their size, and 0.03 eV at most).", "doubts": ["Some of these results are doubtful; see the notes after them."], "host": {"name": "TaC", "structure": "rock salt", "space_group": "Fm-3m (225)", "r²SCAN lattice constants, Å": [4.462, 4.462, 4.462], "r²SCAN bulk modulus, GPa": 336, "supercell": "128 sites, at least 12.62 Å from their images", "formation energy, eV per atom": {"r²SCAN": -0.74, "PBEsol": -0.68, "RPBE": -0.65, "optB86b-vdW": -0.7}, "r²SCAN mean Bader charges, e": {"Ta": 2.01, "C": -2.01}, "r²SCAN chemical potentials, in eV from the pure elements'": {"Ta-rich (where C vacancies cost nothing)": {"Ta": -0.85, "C": -0.63}, "C-rich": {"Ta": -1.48, "C": 0.0}}}, "sites": {"on the Ta site": {"solution energy, eV": {"against pure Ta": {"r²SCAN": 1.27, "PBEsol": 1.83, "RPBE": 1.37, "optB86b-vdW": 1.57}, "Ta-rich (where C vacancies cost nothing)": {"r²SCAN": 0.43, "PBEsol": 0.89, "RPBE": 0.48, "optB86b-vdW": 0.77}, "C-rich": {"r²SCAN": -0.2, "PBEsol": 0.46, "RPBE": 0.07, "optB86b-vdW": 0.18}}, "agreement": "r²SCAN, PBEsol, RPBE and optB86b-vdW put its value against pure Ta from 1.27 to 1.83 eV, a spread of 44% of r²SCAN's value.", "in r²SCAN": {"guest's nearest atoms' distances, Å": {"C": [2.26, 2.26, 2.27, 2.27, 2.27, 2.27]}, "guest's Bader charge, e": 0.88, "guest's Bader volume, Å³": 2.8, "guest's moment, μB": 0.0, "relaxation volume, Å³": -1.7, "those distances in the perfect crystal, Å": {"C": [2.23, 2.23, 2.23, 2.23, 2.23, 2.23]}, "guest's distance from the site, Å": 0.0, "largest move of a host atom, Å": 0.05, "strain energy of the fixed cell, eV": 0.0, "atoms around the guest (x y z from it, Å)": "C 0.00 0.00 -2.26; C 0.00 -2.26 0.00; C -2.27 0.00 0.00; C 2.27 0.00 0.00; C 0.00 2.27 0.00; C 0.00 0.00 2.27; Ta 0.00 -2.19 -2.19; Ta 2.19 0.00 2.19; Ta -2.19 0.00 -2.19; Ta -2.19 -2.19 0.00; Ta 2.19 2.20 0.01; Ta 0.00 2.19 2.19; Ta 0.00 2.20 -2.19; Ta 2.20 0.00 -2.19; Ta 2.20 -2.19 0.00; Ta -2.19 2.20 0.00; Ta -2.19 0.00 2.20; Ta 0.00 -2.19 2.20"}}, "added, as an interstitial": {"solution energy, eV": {"r²SCAN": 4.44, "PBEsol": 4.45, "RPBE": 4.48, "optB86b-vdW": 4.38}, "agreement": "r²SCAN, PBEsol, RPBE and optB86b-vdW put it from 4.38 to 4.48 eV, a spread of 2% of r²SCAN's value.", "in r²SCAN": {"form": "The guest lies off the sites, 1.93 Å from the nearest.", "guest's nearest atoms' distances, Å": {"C": [1.91, 1.92, 1.92, 1.92], "Ta": [2.19, 2.19, 2.19, 2.19]}, "guest's Bader charge, e": 0.75, "guest's Bader volume, Å³": 1.9, "guest's moment, μB": 0.0, "relaxation volume, Å³": 8.4, "atoms around the guest (x y z from it, Å)": "C -1.10 -1.10 -1.10; C 1.11 1.11 -1.10; C -1.10 1.11 1.11; C 1.11 -1.10 1.11; Ta -1.26 1.27 -1.26; Ta 1.27 -1.26 -1.26; Ta -1.26 -1.26 1.27; Ta 1.26 1.26 1.27", "strain energy of the fixed cell, eV": 0.05}}}, "compared": {"Ta-rich (where C vacancies cost nothing)": {"lowest of these sites": {"r²SCAN": "Ta site", "PBEsol": "Ta site", "RPBE": "Ta site", "optB86b-vdW": "Ta site"}, "each route's highest saddle over the guest on its lowest site, eV": {"as an interstitial": {"r²SCAN": 5.85, "PBEsol": 5.49, "RPBE": 5.79, "optB86b-vdW": 5.48}, "by Ta vacancies": {"r²SCAN": 7.51, "PBEsol": 8.33, "RPBE": 7.23, "optB86b-vdW": 8.01}}, "lowest of these routes": {"r²SCAN": "as an interstitial", "PBEsol": "as an interstitial", "RPBE": "as an interstitial", "optB86b-vdW": "as an interstitial"}}, "C-rich": {"lowest of these sites": {"r²SCAN": "Ta site", "PBEsol": "Ta site", "RPBE": "Ta site", "optB86b-vdW": "Ta site"}, "each route's highest saddle over the guest on its lowest site, eV": {"as an interstitial": {"r²SCAN": 6.48, "PBEsol": 5.92, "RPBE": 6.2, "optB86b-vdW": 6.08}, "by Ta vacancies": {"r²SCAN": 6.88, "PBEsol": 7.91, "RPBE": 6.82, "optB86b-vdW": 7.41}}, "lowest of these routes": {"r²SCAN": "as an interstitial", "PBEsol": "as an interstitial", "RPBE": "as an interstitial", "optB86b-vdW": "as an interstitial"}}}, "notes_on_the_results": {"doubts": ["In r²SCAN the guest and a vacancy on the Ta sites still repel by 0.21 eV when 5.46 Å apart. If that comes from the cell's size, that site's solution, binding and activation energies are off by up to as much.", "The route by Ta vacancies has doubts, which its own record lists."]}, "run_times": ["r²SCAN relaxation of the perfect supercell, in our DFT code (128 atoms): 65 s on 16 vCPUs (AMD EPYC).", "r²SCAN single points at the full cutoff, on the fine mesh with a search for lower electronic states, and on the coarse mesh, in our DFT code, 4 runs (128 to 129 atoms): 446 to 2,058 s each on 16 vCPUs (AMD EPYC, AMD EPYC 9755, Intel Xeon).", "single points in PBEsol, RPBE, optB86b-vdW, in our DFT code, 3 runs (128 to 129 atoms): 100 to 225 s each on 8 vCPUs (AMD EPYC, Intel Xeon).", "relaxations of a reference crystal or molecule in each functional, in our DFT code, 8 runs (1 to 8 atoms): 4 to 13 s each on 8 vCPUs (AMD EPYC).", "a search for single sites' forms with the learned potential PET-OMat-S 1.0, which only proposes structures (128 atoms): 51 s on 4 vCPUs (AMD EPYC).", "r²SCAN relaxations of one site, in our DFT code (128 atoms): 74 s on 8 vCPUs (AMD EPYC).", "a search for forms and paths with the learned potential PET-OMat-S 1.0, which only proposes structures (129 atoms): 207 s on 8 vCPUs (AMD EPYC).", "a stretch of the search for the lowest path, which is many r²SCAN relaxations and elastic bands, in our DFT code (129 atoms): 2,411 s on 16 vCPUs (Intel Xeon)."]}